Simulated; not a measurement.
{"formula": "NiRhO2", "space_group": "Pmmm", "property": "magnetic ground state among collinear orders", "method": {"name": "r²SCAN+U (U = 2.4 eV on Ni)", "program": "dft", "known_error": "On oxides and halides with a U in our tests, it told rightly whether a magnet has a net moment or is an antiferromagnet in 158 of 184, missed measured ordered moments by 0.3 μB on average, and gave an order to 10 of 11 that really have none. Its competing phases and elements may have used any of our builds. Put on one zero, their energies agreed within 0.13 meV per atom in nine of ten, but about one magnetic run in fifty ended in another state."}, "caution": "Some of these results are doubtful; see the notes after them.", "values": {"magnetic_order": "none", "kind_of_order_is_decided_in_this_method": true, "net_moment_μB_per_formula_unit": 0.0, "list_of_orders": [{"order": "no moments", "energy_meV_per_magnetic_atom": 0}, {"order": "parallel spins (1.5 μB on Ni)", "energy_meV_per_magnetic_atom": 587}, {"order": "spins opposed in none of the Ni–Ni pairs at 2.70 Å, all at 3.09 Å and all at 5.16 Å (1.5 μB on Ni)", "energy_meV_per_magnetic_atom": 593}, {"order": "spins opposed in none of the Ni–Ni pairs at 2.70 Å, all at 3.09 Å and none at 5.16 Å (1.4 μB on Ni)", "energy_meV_per_magnetic_atom": 598}, {"order": "spins opposed in all of the Ni–Ni pairs at 2.70 Å, all at 3.09 Å and all at 5.16 Å (1.5 μB on Ni)", "energy_meV_per_magnetic_atom": 667}]}, "structure": {"cell": {"a": 2.708, "b": 3.086, "c": 5.158}, "sites": [["Ni", "1a", 0, 0, 0], ["Rh", "1h", 0.5, 0.5, 0.5], ["O", "2s", 0.5, 0, 0.2461]], "relaxed_in": "r²SCAN+U (U = 2.4 eV on Ni)", "starting_structure": "a calculated one from the Alexandria database"}, "ground_state": {"method": "r²SCAN+U", "program": "dft", "energy_above_hull_meV_per_atom": 176}, "notes_on_the_results": {"notes": ["By their coarse meshes of k-points, the list's energies can be several meV off.", "Another structure of this formula, one from Alexandria in space group R-3m, lies 42 meV per atom below the crystal.", "This is the lowest state found from 14 collinear starts. The list's distances and energies, per Ni, are from rougher runs with fewer k-points, on the structure relaxed from parallel spins. With the two compared states relaxed and with the full k-points, this state lies 365 meV per Ni below parallel spins. The list leaves out further states, from +600 up.", "The crystal comes out as a metal with its U, which suits insulators: a U favours moments, and an order of charges or orbitals that would open a gap can be missed."]}}